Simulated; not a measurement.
{"formula": "CuPO3", "space_group": "C2/m", "property": "electric field gradients and quadrupole couplings", "method": {"name": "r²SCAN", "program": "dft", "known_error": "In our tests on 74 crystals, 83 quadrupole couplings of various elements lay typically 10% from the measured ones, and within 25% four times in five, though small ones can be far off."}, "notes": ["The gradients are for atoms at rest. Vzz is the tensor's principal value of largest size. A coupling is the size of eQVzz/h, for the isotope's tabulated quadrupole moment Q (Stone, IAEA, INDC(NDS)-0833, 2021). A site's number counts its element's sites in the structure's order.", "The remaining notes are on the crystal's structure and ground state.", "r²SCAN binds monovalent Cu in oxides too weakly against divalent Cu and the metal, by about 0.1 eV for each Cu atom in our test against measurement. So it makes Cu₂O unstable against CuO and Cu, though the real one is stable.", "r²SCAN puts Cu's and Ag's filled d levels too high, so such a compound's gap is typically 0.8 to 1.5 eV too narrow, and can close."], "caution": "Some of these results are doubtful; see the notes after them.", "structure": {"cell": {"a": 5.436, "b": 8.883, "c": 5.758, "beta": 84.55}, "sites": [["Cu", "4g", 0, 0.1474, 0], ["P", "4i", 0.3769, 0, 0.6808], ["O", "4i", 0.3286, 0, 0.4039], ["O", "8j", 0.201, 0.3552, 0.2009]], "relaxed_in": "r²SCAN", "starting_structure": "a calculated one from the Open Quantum Materials Database"}, "values": {"sites": {"Cu": {"Vzz_1e21_V_per_m2": -6.01, "asymmetry": 0.13, "Vzz_axis": "towards a neighbouring O", "isotope": "63Cu", "quadrupole_coupling_size_MHz": 32.0, "highest_NQR_line_MHz": 16.0}, "P": {"Vzz_1e21_V_per_m2": -5.87, "asymmetry": 0.98}, "O1": {"Vzz_1e21_V_per_m2": 11.0, "asymmetry": 0.9, "isotope": "17O", "quadrupole_coupling_size_MHz": 6.81, "highest_NQR_line_MHz": 1.83}, "O2": {"Vzz_1e21_V_per_m2": 8.5, "asymmetry": 0.5, "isotope": "17O", "quadrupole_coupling_size_MHz": 5.26, "highest_NQR_line_MHz": 1.51}}}, "ground_state": {"method": "r²SCAN", "program": "dft", "energy_above_hull_meV_per_atom": 154, "magnetic_order": "none"}, "notes_on_the_results": {"notes": ["By Löwdin's projections, Cu's d orbitals hold 9.75 electrons, and dxy + dx²−y² − (dxz + dyz)/2 − dz² is +0.21, with z along the axis of Vzz. These counts move charge from anions to cations, so they compare only between sites with like neighbours, and to about 0.03 electron. A positive imbalance makes Vzz more positive, but uneven p orbitals, which aren't counted, often outweigh it.", "Where the asymmetry is near 1, Vzz's sign and axis say little.", "The remaining notes are on the crystal's structure and ground state.", "The crystal's relaxation moved far from the starting structure.", "Another structure of this formula, one from the Materials Project in space group R-3, lies 81 meV per atom below the crystal."]}, "run_times": {"this_property": ["r²SCAN single point with electric field gradients (10 atoms, 288 k-points): 30 s on 4 vCPUs (Intel Xeon).", "r²SCAN single point (10 atoms, 288 k-points): 27 s on 4 vCPUs (Intel Xeon).", "Together these used 3.8 vCPU-minutes."]}}